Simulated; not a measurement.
{"formula": "La2Co2Sn2C", "space_group": "C2/m", "property": "electric field gradients and quadrupole couplings", "method": {"name": "r²SCAN", "program": "dft", "known_error": "In our tests on 74 crystals, 83 quadrupole couplings of various elements lay typically 10% from the measured ones, and within 25% four times in five, though small ones can be far off."}, "notes": ["The gradients are for atoms at rest. Vzz is the tensor's principal value of largest size. A coupling is the size of eQVzz/h, for the isotope's tabulated quadrupole moment Q (Stone, IAEA, INDC(NDS)-0833, 2021).", "Spin–orbit coupling is left out, which can move the gradients at and beside Sn. In our tests it moved some heavy elements' by next to nothing, and Bi's in Bi₂Se₃ by over half.", "The remaining notes are on the crystal's structure and ground state.", "r²SCAN puts the magnetic metals Cr, Fe and Co too low in energy beside many of their compounds, so one that has been made can seem unstable, most of all where that element is among its competing phases."], "caution": "Some of these results are doubtful; see the notes after them.", "values": {"sites": {"La": {"Vzz_1e21_V_per_m2": -5.17, "asymmetry": 0.95, "isotope": "139La", "quadrupole_coupling_size_MHz": 25.8, "highest_NQR_line_MHz": 4.98}, "Co": {"Vzz_1e21_V_per_m2": 4.45, "asymmetry": 0.23, "Vzz_axis": "at 16° to its shortest bond (to C)", "isotope": "59Co", "quadrupole_coupling_size_MHz": 45.2, "highest_NQR_line_MHz": 9.63}, "Sn": {"Vzz_1e21_V_per_m2": 15.2, "asymmetry": 0.74}, "C": {"Vzz_1e21_V_per_m2": -3.58, "asymmetry": 0.12}}}, "structure": {"cell": {"a": 11.199, "b": 4.351, "c": 7.44, "beta": 126.91}, "sites": [["La", "4i", 0.4426, 0, 0.1744], ["Co", "4i", 0.1782, 0, 0.2442], ["Sn", "4i", 0.1761, 0, 0.5978], ["C", "2a", 0, 0, 0]], "relaxed_in": "r²SCAN", "starting_structure": "a calculated one from the Open Quantum Materials Database"}, "ground_state": {"method": "r²SCAN", "program": "dft", "energy_above_hull_meV_per_atom": 49, "magnetic_order": "none"}, "notes_on_the_results": {"notes": ["By Löwdin's projections, Co's d orbitals hold 7.90 electrons, and dxy + dx²−y² − (dxz + dyz)/2 − dz² is +0.35, with z along the axis of Vzz. These counts move charge from anions to cations, so they compare only between sites with like neighbours, and to about 0.03 electron. A positive imbalance makes Vzz more positive, but uneven p orbitals, which aren't counted, often outweigh it.", "At La, Sn and C, a coarser mesh of k-points may change the gradient by up to a quarter, or by 0.04 × 10²¹ V/m² where it is small.", "Where the asymmetry is near 1, Vzz's sign and axis say little."]}, "run_times": {"this_property": ["r²SCAN single point with electric field gradients, 2 runs (7 atoms): 18 s (1,323 k-points) and 32 s (2,673 k-points) on 16 vCPUs (AMD EPYC).", "r²SCAN single point (7 atoms, 672 k-points): 17 s on 16 vCPUs (AMD EPYC).", "Together these used 18 vCPU-minutes."]}}